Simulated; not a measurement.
{"formula": "YPd4Cu3", "space_group": "P4/mmm", "property": "orbital make-up of the electronic states", "method": {"name": "r²SCAN, with Löwdin's projections of the states", "program": "our DFT code", "known_error": "In our tests on 61 crystals, our DFT code and VASP agreed within 0.05 eV on a centre and 1 point on a share nine times in ten, but another choice of orbitals often changes a share by 10 to 60% of itself, and typically moves a centre by 0.1 eV, or by 0.3 for an early metal's d and 0.7 for a metal's p."}, "notes": ["Our DFT code projects the states on free atoms' orbitals, made orthogonal by Löwdin's method, and our own script averages over energy, so counts and shares are approximate.", "A shell's centre is the mean energy of the middle 80% of its filled states, over all its element's atoms, and its marks are the means around their 10% and 90% points. Its count includes its share of the bonds, so a formally empty shell has one too.", "Energies are from the Fermi level, and states are counted down to −12 eV, or −17 for Y 4d. A shell may have gaps between its marks, so its centre is a mean and needn't be a level. Weight in a distant band can pull a mark far out, and the centre too.", "Densities of states are of both spins, and are converged to about 5%, except beside narrow peaks and in dips. Those at the Fermi level are averaged over about 0.1 eV, so beside a steep edge they take in its tail.", "The d shell of Y is wide enough to take in part of the neighbours' states, so its weight in the filled states and at the Fermi level can be too high."], "caution": "Some of these results are doubtful; see the notes after them.", "structure": {"cell": {"a": 4.139, "c": 6.987}, "sites": [["Y", "1a", 0, 0, 0], ["Pd", "4i", 0, 0.5, 0.2747], ["Cu", "1b", 0, 0, 0.5], ["Cu", "1c", 0.5, 0.5, 0], ["Cu", "1d", 0.5, 0.5, 0.5]], "relaxed_in": "r²SCAN", "starting_structure": "a calculated one from the Alexandria database"}, "values": {"filled_shells": {"Y 4d": {"electrons_per_atom": 2.1, "centre_eV": -2.92, "lower_mark_eV": -4.8, "upper_mark_eV": -0.6}, "Pd 4d": {"electrons_per_atom": 9.4, "centre_eV": -2.81, "lower_mark_eV": -4.4, "upper_mark_eV": -1.0}, "Cu 3d": {"electrons_per_atom": 9.8, "centre_eV": -2.24, "lower_mark_eV": -3.8, "upper_mark_eV": -1.0}}, "states_at_the_fermi_level_per_eV_per_atom": 0.31, "mean_states_per_eV_per_atom_in_ranges_from_the_fermi_level": {"−1.5 to 0 eV": 1.36, "−0.3 to 0 eV": 0.3, "0 to 0.3 eV": 0.3, "0 to 1.5 eV": 0.21}, "shares_at_the_fermi_level_percent": {"Pd 4d": 22, "Y 4d": 20, "Cu 3d": 16, "the rest": 42}, "states_at_the_fermi_level_per_eV_per_atom_of_its_element": {"Y 4d": 0.5, "Pd 4d": 0.14, "Cu 3d": 0.14}}, "ground_state": {"method": "r²SCAN", "program": "our DFT code", "energy_above_hull_meV_per_atom": 86, "magnetic_order": "none"}, "notes_on_the_results": {"notes": ["Within 1.5 eV of the Fermi level the density of states, per eV and atom and averaged over about 0.1 eV, is highest (3.07) at the lower end of that range. Within 1.5 eV of the Fermi level it is lowest (0.10) at +0.95 eV.", "The rest of the states lies in shells that aren't named, such as most elements' outer s, or in no orbital, as between the atoms. At the Fermi level it is so large that the named shells are a poor description. Most metals' empty p shells aren't projected on, so their neighbours' counts and shares take in part of that weight."]}, "run_times": {"this_property": ["Our DFT code, r²SCAN single point with density of states (8 atoms, 405 k-points, 2,560-point k-mesh for the density of states): 9 s on 16 vCPUs (AMD EPYC)."]}}